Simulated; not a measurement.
{"formula": "BiTaO4", "space_group": "Pnna", "property": "the electronic and static permittivities, Born charges and optical vibrations at Γ", "method": {"name": "the dielectric response, starting from the crystal as relaxed in PBEsol", "program": "our DFT code", "run_in": "PBEsol", "as_run": ["Our DFT code calculated the response to a field and the vibrations at Γ by perturbation theory in PBEsol, for the relaxed crystal."], "by_quantity": ["birefringence: PBEsol, of the electrons alone, at long wavelengths; in size", "refractive index: PBEsol, of the electrons alone, at long wavelengths"], "in_general": "Perturbation theory gives the electronic permittivity and, except in most magnets, the Born charges. Where it can't take the ground state's functional, another stands in. Harmonic vibrations give the ions' part. Against measurements, r²SCAN's electronic permittivity was typically 5% off (HSE06's 2%), at worst 31% high or 66% low, and the top frequency 3%. Across 120 crystals, r²SCAN's static permittivity was typically 4% off below 20, and 21% above. Our DFT code gives the electrons' response and force constants. A repeat uses VASP. Our own scripts take slopes where runs give only forces or Berry phases, impose symmetry and sum rules, find the modes, and apply Gonze and Lee's formulas."}, "notes": ["Our DFT code calculated the response to a field and the vibrations at Γ by perturbation theory in PBEsol, for the relaxed crystal."], "values": {"electronic_permittivity": 5.98, "static_permittivity": 57.9, "refractive_index": 2.445, "birefringence": 0.092, "lowest_optical_vibration_at_Γ_in_cm⁻¹": 31, "highest_vibration_at_Γ_without_the_longitudinal_shift_in_cm⁻¹": 882, "highest_vibration_at_Γ_with_the_longitudinal_shift_in_cm⁻¹": 882}, "structure": {"cell": {"a": 5.653, "b": 11.751, "c": 4.97}, "sites": [["Bi", "4c", 0.25, 0, 0.2245], ["Ta", "4d", 0.634, 0.25, 0.25], ["O", "8e", 0.0829, 0.0979, 0.9132], ["O", "8e", 0.1452, 0.6947, 0.0071]], "relaxed_in": "PBEsol", "starting_structure": "a measured one from the Crystallography Open Database"}, "notes_on_the_results": {"notes": ["Electronic permittivity ε∞, with the ions held: 5.94 along a, 6.23 along b and 5.78 along c, with a mean of 5.98. Well below the gap and above the vibrations, the mean gives a refractive index of 2.445, and the birefringence is 0.092.", "Born charges in e, as means over directions: Bi +4.45 (principal values +3.90, +4.19 and +5.25), Ta +7.65, O1 −2.91 (principal values −4.77, −2.88 and −1.08), O2 −3.14 (principal values −5.68, −2.38 and −1.36).", "Static permittivity, with the ions free and the cell held: 31.6 along a, 110 along b and 32.6 along c, with a mean of 57.9. Of the 52.0 that the ions add to the mean, 15.8 comes from the vibration at 94 cm⁻¹ (kinetic energy 51% O, 33% Bi and 16% Ta) and 10.7 from that at 31 cm⁻¹ (69% Bi and 30% O). The polar vibrations' mean frequency, weighted by what each adds and taken over inverse squares, is 61 cm⁻¹.", "Optical vibrations at Γ, without the longitudinal shift, run from 31 to 882 cm⁻¹, and number 69. The lowest one's kinetic energy is 69% Bi and 30% O, and the highest one's 100% O. With the field that a long polar wave brings, the polar vibrations reach 749 cm⁻¹ at most, so the highest frequency is still the 882 of one that isn't polar."]}, "run_times": {"this_calculation": ["Our DFT code, PBEsol DFPT Γ-point phonons, permittivity and Born charges with their ground state (24 atoms, 24 k-points, 8×8×8 k-mesh for the field's response in a reduced basis): 4.9 min on 16 vCPUs (AMD EPYC)."]}}